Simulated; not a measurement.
{"formula": "Ba3LuRuIrO9", "space_group": "P6_3mc", "property": "Mössbauer parameters", "of": {"nucleus": "99Ru"}, "method": {"name": "r²SCAN", "program": "dft", "known_error": "In our tests its isomer shifts missed 11 measured ones by 0.06 mm/s on average, of a range of 1.9."}, "notes": ["The parameters are for atoms at rest. Velocities are for the γ ray of 89.4 keV. The coupling is eQVzz, for the excited level's tabulated quadrupole moment Q of +231 mb (Stone, IAEA, INDC(NDS)-0833, 2021).", "The hyperfine field rests on the calculated magnetic order, leaves out its orbital and dipolar parts, which can be as large, and isn't given as a value. In our tests on two oxides, with parallel spins, it was 0.9 and 2.9 times the measured one.", "The isomer shift is against Ru metal, from the density at the nucleus by a straight line that is fitted to the measured shifts of 11 sites. Four of those are complex ions, which we calculated in salts of our own choice. We haven't compared this nucleus's calculated couplings with measured ones.", "Spin–orbit coupling is left out, which can move the gradients at and beside Lu and Ir. In our tests it moved some heavy elements' by next to nothing, and Bi's in Bi₂Se₃ by over half.", "The gradients are those of the magnetic state, whose order, uneven filling of the orbitals or slight distortion can give a site a gradient or an asymmetry that the structure's symmetry forbids.", "The gradient at Ru depends on how its open d shell is filled, which spin–orbit coupling, left out here, can change. In our tests on four salts of Fe with nearly degenerate d orbitals, the splittings were mostly 1.6 to 3 times too large.", "The remaining notes are on the crystal's structure and ground state.", "The magnetic orders were compared without spin–orbit coupling, which is strong on Ru, and can change which is lowest.", "r²SCAN can choose the wrong magnetic order, or give one to a crystal that really has none."], "caution": "The crystal's structure or ground state is in some doubt; see the notes after the results.", "structure": {"cell": {"a": 5.856, "c": 14.414}, "sites": [["Ba", "2a", 0, 0, 0], ["Ba", "2b", "1/3", "2/3", 0.1552], ["Ba", "2b", "1/3", "2/3", 0.8394], ["Lu", "2a", 0, 0, 0.2485], ["Ru", "2b", "1/3", "2/3", 0.4123], ["Ir", "2b", "1/3", "2/3", 0.5859], ["O", "6c", 0.1755, 0.8245, 0.3376], ["O", "6c", 0.1749, 0.8251, 0.6655], ["O", "6c", 0.49, 0.51, 0.4977]], "relaxed_in": "r²SCAN", "starting_structure": "a calculated one from the Materials Project"}, "values": {"sites": {"Ru": {"isomer_shift_mm_per_s": 0.01, "quadrupole_coupling_mm_per_s": 0.21, "Vzz_1e21_V_per_m2": 2.73, "asymmetry": 0.14, "Vzz_axis": "along c", "contact_hyperfine_field_T": null}}}, "ground_state": {"method": "r²SCAN", "program": "dft", "energy_above_hull_meV_per_atom": 2, "magnetic_order": "antiferromagnetic"}, "notes_on_the_results": {"notes": ["At Ru the calculation gives a contact hyperfine field of size 34.4 T.", "By Löwdin's projections, Ru's d orbitals hold 6.10 electrons, and dxy + dx²−y² − (dxz + dyz)/2 − dz² is +0.03, with z along the axis of Vzz. These counts move charge from anions to cations, so they compare only between sites with like neighbours, and to about 0.03 electron. A positive imbalance makes Vzz more positive, but uneven p orbitals, which aren't counted, often outweigh it.", "The remaining notes are on the crystal's structure and ground state.", "The ground state's band edges weren't searched for again with spin–orbit coupling, so its gap with that may be too wide.", "Without a U, the gap in r²SCAN of a compound with moments on an open d shell can be several times too narrow."]}, "run_times": {"this_property": ["r²SCAN single point with electric field gradients (60 atoms, 72 k-points, spin-polarised): 13 min on 16 vCPUs (Intel Xeon).", "r²SCAN single point (60 atoms, 72 k-points, spin-polarised): 14 min on 16 vCPUs (Intel Xeon).", "Together these used 7.2 vCPU-hours."]}}